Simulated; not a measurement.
{"formula": "C12H11CuIN3S2", "space_group": "P-1", "property": "effective masses", "method": {"name": "r²SCAN+rVV10 without spin–orbit coupling or phonons, as the bare bands' conductivity masses, averaged over each edge's carriers at 300 K", "program": "The DFT code and BoltzTraP2 26.3.1"}, "notes": ["A carrier's mass is the harmonic mean over directions.", "The distance to the next band is the least at one k-point, among the states within 0.1 eV of the edge.", "A density-of-states mass gives the effective density of states at 300 K, and can lie under the conductivity mass where a band isn't parabolic.", "Spin–orbit coupling on its heavy atoms can change the masses markedly.", "Values are capped at 50 mₑ. A heavier mass is only rough, and the interpolation's noise can make it far too light.", "Coordinates of k are in the reciprocal axes of the conventional cell.", "The remaining notes are on the crystal's structure and ground state.", "r²SCAN binds monovalent Cu in halides too weakly against divalent Cu and the metal, by 0.3 to 0.5 eV for each Cu atom in our tests against measurement. So it makes the real CuCl, CuBr and CuI unstable, and halides with less Cu too stable.", "r²SCAN+rVV10 puts Cu's and Ag's filled d levels too high, so such a compound's gap is typically 0.6 to 1.1 eV too narrow, and can close."], "caution": "Some of these results are doubtful; see the notes after them.", "values": {"electron_mass_mₑ": 9.4, "electron_masses_by_direction_mₑ": {"at 16° from a": 5.6, "at 24° from [111]": 10, "at 15° from [01−1]": 23}, "electron_density_of_states_mass_mₑ": 7.6, "effective_density_of_conduction_states_at_300_K_per_cm3": 5.2e+20, "conduction_bottom_at": "zone-boundary point k = (−0.5, 0.5, 0.5)", "distance_to_the_next_conduction_band_eV": 0.1, "hole_mass_mₑ": "over 50", "hole_masses_by_direction_mₑ": {"at 25° from [101]": "over 50", "at 8° from [11−1]": "over 50", "at 23° from the normal to the ac plane": "over 50"}, "hole_density_of_states_mass_mₑ": 18, "effective_density_of_valence_states_at_300_K_per_cm3": 1.9e+21, "valence_top_at": "zone-boundary point k = (0, 0.5, −0.5)", "distance_to_the_next_valence_band_eV": 0.11}, "structure": {"cell": {"a": 8.606, "b": 8.742, "c": 10.524, "alpha": 94.1, "beta": 97.37, "gamma": 106.29}, "sites": [["Cu", "2i", 0.0424, 0.4697, 0.1122], ["C", "2i", 0.0953, 0.8436, 0.7954], ["C", "2i", 0.1129, 0.6286, 0.6655], ["C", "2i", 0.1405, 0.9468, 0.7041], ["C", "2i", 0.157, 0.7221, 0.568], ["C", "2i", 0.1696, 0.8854, 0.587], ["C", "2i", 0.3232, 0.7287, 0.2587], ["C", "2i", 0.3542, 0.4767, 0.2617], ["C", "2i", 0.4342, 0.3007, 0.6214], ["C", "2i", 0.4404, 0.7624, 0.9801], ["C", "2i", 0.4725, 0.7978, 0.3366], ["C", "2i", 0.5031, 0.1801, 0.136], ["C", "2i", 0.4949, 0.4654, 0.6603], ["N", "2i", 0.0798, 0.686, 0.7777], ["N", "2i", 0.2629, 0.5709, 0.221], ["N", "2i", 0.4568, 0.1346, 0.2286], ["H", "2i", 0.0681, 0.8876, 0.8866], ["H", "2i", 0.1024, 0.5014, 0.6549], ["H", "2i", 0.1488, 0.0723, 0.7241], ["H", "2i", 0.1807, 0.6684, 0.4791], ["H", "2i", 0.2476, 0.8025, 0.2241], ["H", "2i", 0.3034, 0.3494, 0.2305], ["H", "2i", 0.3451, 0.647, 0.9569], ["H", "2i", 0.4282, 0.5486, 0.6309], ["H", "2i", 0.3887, 0.8479, 0.0272], ["H", "2i", 0.457, 0.2523, 0.9541], ["H", "2i", 0.4873, 0.0737, 0.6378], ["S", "2i", 0.2225, -0.0001, 0.4591], ["S", "2i", 0.2392, 0.2287, 0.5253], ["I", "2i", 0.1047, 0.3075, 0.9143]], "relaxed_in": "r²SCAN+rVV10", "starting_structure": "a measured one from the Crystallography Open Database"}, "ground_state": {"method": "r²SCAN+rVV10", "program": "dft", "energy_above_hull_meV_per_atom": 252, "magnetic_order": "none"}, "notes_on_the_results": {"notes": ["The valence band comes within 0.02 eV of its top at the zone-boundary point k = (−0.5, 0.5, 0.5) too.", "Holes, whose edge lies at the zone-boundary point k = (0, 0.5, −0.5): 180 mₑ at 25° from [101], 260 at 8° from [11−1] and 540 at 23° from the normal to the ac plane, with a harmonic mean of 270. Their band comes within 0.02 eV of that edge at the zone-boundary point k = (−0.5, 0.5, 0.5), where the gap counts as direct. Their density-of-states mass, with all bands and valleys, is 17.8 mₑ. At the edge's own wavevector, the next band lies 0.15 eV lower. Among the states within 0.1 eV of the edge, that vertical distance falls to about 0.11 eV.", "HSE06 puts the valence top at Γ, so the holes' masses may differ from these.", "The gap of these bands, 1.55 eV, is well under HSE06's with spin–orbit coupling, 2.71, so their edges may be other states than the real ones, or have other shapes.", "The remaining notes are on the crystal's structure and ground state.", "Its volume ends 5% smaller than in the measured structure from which it began. The calculation leaves out thermal and zero-point expansion."], "on_the_method": {"known_error": "We have no test on bands as narrow as its electrons' and holes', whose masses depend strongly on the functional, and whose real carriers often hop as small polarons."}}, "run_times": {"this_property": ["r²SCAN+rVV10 single point with band energies, 6 runs (60 atoms, 18 k-points): from 13 s (bands at 2 k-points) to 81 s (bands at 320 k-points) on 16 vCPUs (AMD EPYC), summing to 4.4 min.", "BoltzTraP2, band interpolation and Boltzmann transport (60 atoms, 8 bands, 313 irreducible k-points): 4 s on 4 vCPUs (AMD EPYC).", "Together these used 70 vCPU-minutes."]}}